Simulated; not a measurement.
{"formula": "Na4OBr2", "space_group": "I4/mmm", "property": "band gap under pressure", "method": {"name": "r²SCAN, from cells of slightly less and more volume with the shape and atoms relaxed, at 0 K", "program": "dft", "known_error": "In our tests of r²SCAN on nine mostly stiff crystals without moments, the gap's dE/d ln V was on average 1.0 eV from the measured one and its dE/dP 7 meV per GPa, though a soft crystal's error per GPa can be many times that."}, "notes": ["The remaining notes are on the crystal's structure and ground state.", "The gap in r²SCAN is typically 20 to 30% too narrow, by our tests."], "structure": {"cell": {"a": 4.484, "c": 14.853}, "sites": [["Na", "4c", 0, 0.5, 0], ["Na", "4e", 0, 0, 0.1521], ["O", "2a", 0, 0, 0], ["Br", "4e", 0, 0, 0.3495]], "relaxed_in": "r²SCAN", "starting_structure": "a measured one from the Crystallography Open Database"}, "values": {"gap_slope_with_pressure_meV_per_GPa": 88.8, "gap_slope_with_log_volume_eV": -2.52, "least_direct_gap_slope_with_log_volume_eV": -2.52, "hydrostatic_bulk_modulus_GPa": 28.4}, "ground_state": {"method": "r²SCAN", "program": "dft", "energy_above_hull_meV_per_atom": 1, "band_gap_eV": 2.68, "magnetic_order": "none"}, "notes_on_the_results": {"notes": ["With 2% less and more volume (steps of 0.02 in ln V), and the shape and atoms relaxed, the pressure changes by +0.59 and −0.54 GPa, which is a bulk modulus of 28.4 GPa. Each 1% of volume changes a by 0.33% and c by 0.34%.", "The r²SCAN gap changes by +51 meV when squeezed and by −49 meV when stretched, so dE/d ln V is −2.52 eV and dE/dP is 88.8 meV per GPa.", "The gap stays direct, so the least direct gap has nearly the same slope."]}, "run_times": {"this_property": ["r²SCAN relaxation in a fixed cell, 5 runs (7 atoms, 243 k-points): from 7 s (1 step) to 13 s (4 steps) on 4 vCPUs (AMD EPYC), summing to 48 s.", "r²SCAN single point with band energies, 3 runs (7 atoms, 75 k-points, bands at 39 k-points): 7 to 8 s each on 4 vCPUs (AMD EPYC), summing to 22 s.", "Together these used 4.7 vCPU-minutes."]}}